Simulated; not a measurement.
{"formula": "SnGeF6", "space_group": "Fm-3m", "property": "band gap", "method": {"name": "HSE06, without phonons or spin–orbit coupling, but for the values that name the coupling", "program": "dft", "known_error": "In our tests on ten ionic halides to which it gave 4 to 6 eV, HSE06 was 1.1 to 2.6 eV narrower than the measured band gap."}, "notes": ["The change that spin–orbit coupling makes to the gap is from HSE06 made self-consistent with it."], "values": {"band_gap_eV": 4.93, "gap_type": "indirect", "valence_top_at": "X", "conduction_bottom_at": "L", "least_direct_gap_eV": 5.46, "least_direct_gap_at": "L", "band_gap_with_spin_orbit_eV": 4.9, "least_direct_gap_with_spin_orbit_eV": 5.43}, "structure": {"cell": {"a": 8.378}, "sites": [["Sn", "4a", 0, 0, 0], ["Ge", "4b", 0.5, 0.5, 0.5], ["F", "24e", 0.2845, 0, 0]], "relaxed_in": "r²SCAN", "starting_structure": "a calculated one, made by putting other elements into a structure from the Materials Project or the Crystallography Open Database and relaxing it with the learned potential PET-OMat"}, "ground_state": {"method": "r²SCAN", "program": "dft", "energy_above_hull_meV_per_atom": 51, "band_gap_eV": 4.14, "band_gap_with_spin_orbit_eV": 4.11, "magnetic_order": "none"}, "notes_on_the_results": {"notes": ["The remaining notes are on the crystal's structure and ground state.", "The crystal lies 51 meV per atom above another structure of this formula, one from Alexandria in space group C2/c."]}, "run_times": {"this_property": ["HSE06 single point (8 atoms, 4×4×4 k-mesh): 10 s on 16 vCPUs (AMD EPYC).", "HSE06 single point with band energies (8 atoms, 3×3×3 k-mesh, bands at 2 k-points): 10 s on 16 vCPUs (AMD EPYC).", "HSE06+SOC single point with band energies (8 atoms, 3×3×3 k-mesh, bands at 2 k-points): 36 s on 16 vCPUs (AMD EPYC).", "Together these used 15 vCPU-minutes."]}}